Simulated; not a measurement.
{"formula": "Cu2HgSnTe2Se2", "space_group": "Fmm2", "property": "Bader charges", "method": {"name": "r²SCAN+rVV10, with Bader's analysis of the density", "program": "our DFT code", "known_error": "In our tests on over 100 crystals, our DFT code's and VASP's mean charges of an element differed by 0.01 e in the median, and by about 0.3 e at most, in perchlorates, where our DFT code's match a calculation with all the electrons."}, "notes": ["A Bader charge is not an oxidation state: in a salt it's usually smaller, and in an alloy it also counts how the atoms share the space.", "Our own script averages the atoms' charges, and gives any maximum of the density on a bond between two like atoms of a non-metal or metalloid to those atoms.", "Electrons between the atoms, as in an electride, count as an atom's unless the density has a maximum there.", "The values leave out spin–orbit coupling.", "The remaining notes are on the crystal's structure and ground state.", "r²SCAN+rVV10 puts Cu's and Ag's filled d levels too high, so such a compound's gap is typically 0.6 to 1.1 eV too narrow, and can close."], "values": {"mean_charges_e": {"Cu": 0.32, "Hg": 0.26, "Sn": 0.97, "Te": -0.32, "Se": -0.62}, "mean_basin_volumes_Å3": {"Cu": 16.3, "Hg": 27.7, "Sn": 24.3, "Te": 35.9, "Se": 29.7}}, "structure": {"cell": {"a": 8.555, "b": 8.524, "c": 11.837}, "sites": [["Cu", "8b", 0.25, 0.25, 0], ["Hg", "4a", 0, 0, 0.232], ["Sn", "4a", 0, 0, 0.7312], ["Te", "8d", 0.2472, 0, 0.8822], ["Se", "8c", 0, 0.2428, 0.5974]], "relaxed_in": "r²SCAN+rVV10", "starting_structure": "a calculated one from the Open Quantum Materials Database"}, "ground_state": {"method": "r²SCAN+rVV10", "program": "our DFT code", "energy_above_hull_meV_per_atom": 32, "magnetic_order": "none"}, "run_times": {"this_property": ["Our DFT code, r²SCAN+rVV10 single point with Bader charges (8 atoms, 432 k-points): 23 s on 16 vCPUs (AMD EPYC)."]}}